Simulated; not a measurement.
{"formula": "Ti(IO3)4", "space_group": "P-1", "property": "lattice thermal conductivity", "of": {"temperature_K": 600}, "method": {"name": "the phonons' Boltzmann equation with three-phonon, four-phonon and isotope scattering, and wave-like tunnelling between branches, on forces from r²SCAN+rVV10", "program": "The DFT code, phono3py 4.13 and FourPhonon 1.3, with our own scripts for the force constants", "known_error": "In our tests near 300 K, some in PBEsol, crystals that were too anharmonic for this method or had imaginary modes came out at 0.3 to 4 times the measured value."}, "notes": ["The crystal is taken as perfectly ordered, and any mixing of its elements on one kind of site, as in a solid solution, would usually lower the conductivity, and greatly if their masses differ widely.", "An element's sites are numbered in the order in which the structure lists them.", "Wavevectors q are in the reciprocal axes of the conventional cell.", "The values leave out spin–orbit coupling.", "The remaining notes are on the crystal's structure and ground state.", "The gap in r²SCAN+rVV10 is typically 20 to 30% too narrow, by our tests."], "caution": "Some of these results are doubtful; see the notes after them.", "structure": {"cell": {"a": 5.387, "b": 6.644, "c": 7.363, "alpha": 88.67, "beta": 74.14, "gamma": 77.03}, "sites": [["Ti", "1a", 0, 0, 0], ["I", "2i", 0.0836, 0.3094, 0.323], ["I", "2i", 0.4813, 0.2691, 0.773], ["O", "2i", 0.0536, 0.7309, 0.8767], ["O", "2i", 0.138, 0.4322, 0.6178], ["O", "2i", 0.2363, 0.89, 0.1492], ["O", "2i", 0.3035, 0.0588, 0.8007], ["O", "2i", 0.3445, 0.7846, 0.4702], ["O", "2i", 0.3651, 0.3947, 0.1794]], "relaxed_in": "r²SCAN+rVV10", "starting_structure": "a calculated one from the Open Quantum Materials Database"}, "values": {"conductivity_W_per_m_K": null}, "ground_state": {"method": "r²SCAN+rVV10", "program": "dft", "energy_above_hull_meV_per_atom": 0, "magnetic_order": "none"}, "notes_on_the_results": {"notes": ["The conductivity isn't settled, since at 600 K the calculated widths of its phonons are on average 10.6% of their frequencies, and we trust this perturbation theory only up to 8%. The fitted force constants give no imaginary phonon.", "The solution itself came to 1.24 W/(m K), as a mean over directions. That and the figures below may be far off, and count as no values. In our tests, crystals that were too anharmonic mostly came out at 0.4 to 0.9 times their measured conductivities, but CuI at 4 times. The force constants were fitted to the forces in 142 randomly displaced supercells, with Born charges found by perturbation theory with r²SCAN.", "By direction, the solution came to 1.69 W/(m K) along a, 1.03 along b and 1.19 along c, and its principal values are 0.91, 1.09 and 1.73. The lowest lies 16° from the normal to a and c.", "The heat capacity is 2.63 MJ/(m³ K). In displacements as large as classical thermal motion's, the cubic forces are 21% of the harmonic ones. The strongest bonds set that figure, which says little of a loosely held atom. Over all the modes, most of which carry little heat, the phonons' widths are on average 10.6% of their frequencies. Four-phonon collisions make 27% of the scattering of those that carry the heat.", "Half of the heat is carried by phonons below 56 cm⁻¹, and nine tenths below 410, in a spectrum that reaches 875 and whose widest gap runs from 537 to 604. Half is carried by free paths of over 1.6 nm, in modes that hold 2.1% of the heat capacity. Half is carried by phonons that are faster than 2.3 km/s, and half by those that live longer than 0.81 ps. These medians follow whichever modes still carry the heat, so more scattering can raise them.", "By frequency, in steps of 100 cm⁻¹ from zero, the shares of the heat are 67, 11, 7, 5, 2, 1 and 3%, with 4% above 700. By branch, counted from the lowest at each wavevector, the first 6 carry 19, 19, 16, 3, 3 and 2%, and the other 45 together 37%.", "These are the 8 modes with the largest shares of the heat on this mesh of 441 wavevectors, each with its number of equivalent wavevectors, its frequency, speed and lifetime, and their joint share: branch 3 at q = (0, 0, 1/7), ×2, 25 cm⁻¹, 4.5 km/s, 7.2 ps, 3.5%; branch 1 at q = (0, 0, 1/7), ×2, 7 cm⁻¹, 3.9 km/s, 5.7 ps, 2.1%; branch 2 at q = (1/9, 0, 0), ×2, 23 cm⁻¹, 3.2 km/s, 5.7 ps, 1.5%; branch 3 at q = (1/9, 0, 0), ×2, 31 cm⁻¹, 4.2 km/s, 2.8 ps, 1.3%; branch 3 at q = (0, 1/7, 0), ×2, 25 cm⁻¹, 4.0 km/s, 2.9 ps, 1.3%; branch 3 at q = (1/9, 1/7, 0), ×2, 44 cm⁻¹, 4.6 km/s, 2.0 ps, 1.1%; branch 3 at q = (1/9, 0, 1/7), ×2, 38 cm⁻¹, 4.2 km/s, 2.5 ps, 1.1%; branch 2 at q = (0, 1/7, 0), ×2, 19 cm⁻¹, 3.2 km/s, 3.9 ps, 1.1%. The modes nearest Γ also stand for the longer waves that the mesh misses, so their shares, and those of the lowest frequencies, depend on the mesh. The four-phonon rates are sampled at random, so the lifetime and share of a mode that is scattered mostly that way can be far off.", "It would be 20% higher without four-phonon scattering, the same with one isotope of each element, and 1% lower by relaxation times, which treat every collision as resisting the flow. Tunnelling between modes gives 57% of it, or 0.71 W/(m K), which is left out of the shares of the heat above. Our own correction for the longest sound waves, which phono3py's mesh samples poorly, gives 5% of the conductivity. In grains of 100 nm, whose walls scatter every phonon, it is 1.21 W/(m K), or 98% as much. That includes 0.71 W/(m K) of tunnelling, which was calculated again with the walls' scattering added to the modes' widths. Of the heat in those grains, tunnelling aside, half is carried below 60 cm⁻¹ and nine tenths below 426, and the lowest three branches carry 52%. With tunnelling, the conductivity within such a grain is 1.66 W/(m K) along a, 1.01 along b and 1.16 along c. Tunnelling isn't calculated again for the mean values without four-phonon scattering and with one isotope of each element, but is held at 0.71 W/(m K).", "By the fitted force constants, the lowest optical mode at Γ is 52 cm⁻¹, with 78% of its kinetic energy on O (42% on O3 and 32% on O4) and 22% on I (19% on I2); and the lowest mode of the waves that double the cell, at q = (0, 0, 1/2), is 29 cm⁻¹, with 60% of its kinetic energy on I (45% on I2 and 15% on I1) and 31% on O. Under 40 cm⁻¹ the fit can be off by tens of cm⁻¹, and can hide a weak instability. A mode can be low because its atoms are heavy, so these shares needn't show which atom is held most loosely.", "At 600 K its phonons are strongly damped. Heat then also shifts their frequencies, which is left out, and can change the value by a third or more.", "A separate calculation of its harmonic spectrum, by frozen waves, found no imaginary mode at its own wavevectors."]}, "run_times": {"this_property": ["Drawing of randomly displaced supercells: 4 s on 4 vCPUs (Intel Xeon).", "r²SCAN+rVV10 single point, 144 runs: from 4 s (68 atoms, 4 k-points) to 40 s (85 atoms, 6 k-points) on 16 vCPUs, summing to 35 min.", "r²SCAN+rVV10 single point, 2 runs (51 atoms, 4 k-points): 16 s each on 4 vCPUs (Intel Xeon).", "r²SCAN DFPT permittivity and Born charges with their ground state (17 atoms, 75 k-points, further k-points of its own for the field's response): 21 s on 16 vCPUs (AMD EPYC).", "phono3py and FourPhonon, phonon Boltzmann transport with three-phonon scattering and randomly sampled four-phonon processes, after a fit of force constants to given forces (17 atoms, 441 three-phonon q-points): 13 min on 16 vCPUs (AMD EPYC).", "Together these used 13 vCPU-hours."]}}